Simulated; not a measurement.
{"formula": "Zr4CoRh3", "space_group": "Pm", "property": "Bader charges", "method": {"name": "r²SCAN, with Bader's analysis of the density", "program": "our DFT code", "known_error": "In our tests on over 100 crystals, our DFT code's and VASP's mean charges of an element differed by 0.01 e in the median, and by about 0.3 e at most, in perchlorates, where our DFT code's match a calculation with all the electrons."}, "notes": ["Sites are numbered by element in the order of the structure's list, and are given only where an element's atoms differ by 0.05 e or more.", "A Bader charge is not an oxidation state: in a salt it's usually smaller, and in an alloy it also counts how the atoms share the space.", "Our own script averages the atoms' charges, and gives any maximum of the density on a bond between two like atoms of a non-metal or metalloid to those atoms.", "Electrons between the atoms, as in an electride, count as an atom's unless the density has a maximum there.", "The remaining notes are on the crystal's structure and ground state.", "r²SCAN puts the magnetic metals Cr, Fe and Co too low in energy beside many of their compounds, so one that has been made can seem unstable, most of all where that element is among its competing phases.", "r²SCAN can give a metal moments that are too large, or that the real one lacks, and can choose the wrong order."], "values": {"mean_charges_e": {"Zr": 1.53, "Co": -1.22, "Rh": -1.63}, "charges_of_unlike_sites_e": {"Zr1": 1.51, "Zr2": 1.56, "Zr3": 1.53, "Zr4": 1.52, "Rh1": -1.64, "Rh2": -1.55, "Rh3": -1.7}, "mean_basin_volumes_Å3": {"Zr": 14.1, "Co": 18.2, "Rh": 22.3}}, "structure": {"cell": {"a": 5.236, "b": 4.42, "c": 6.104, "beta": 90.94}, "sites": [["Zr", "1a", 0, 0, 0], ["Zr", "1a", 0.2324, 0, 0.5081], ["Zr", "1b", 0.5135, 0.5, 0.1462], ["Zr", "1b", 0.7228, 0.5, 0.6573], ["Co", "1a", 0.5367, 0, 0.8732], ["Rh", "1a", 0.7, 0, 0.3775], ["Rh", "1b", 0.0395, 0.5, 0.281], ["Rh", "1b", 0.2053, 0.5, 0.7839]], "relaxed_in": "r²SCAN", "starting_structure": "a calculated one from the Open Quantum Materials Database"}, "ground_state": {"method": "r²SCAN", "program": "our DFT code", "energy_above_hull_meV_per_atom": 42, "magnetic_order": "antiferromagnetic"}, "run_times": {"this_property": ["Our DFT code, r²SCAN single point with Bader charges, 2 runs (16 atoms, 320 k-points, spin-polarised): 1.7 to 2.1 min each on 16 vCPUs (AMD EPYC)."]}}